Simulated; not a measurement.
{"formula": "HfTa4Mn5", "space_group": "P4/mmm", "property": "optical response and colour of a metal", "method": {"name": "r²SCAN", "program": "dft", "known_error": "In our tests on 21 metals, its reflectance near 633 nm missed the measured one by 4 percentage points in the median, but by 19 to 28 in copper, TiN and AuAl₂, and in an earlier test by 38 in VN."}, "notes": ["The spectrum is that of independent particles, without local fields or spin–orbit coupling. The free electrons' damping isn't calculated, but taken as 0.1 eV. The transitions between bands are smeared by 0.1 eV, and their lifetimes, which would smooth peaks and dips, are left out.", "A reflectance is a flat surface's at normal incidence, and the colour is that of its mirror reflection in daylight. They and ε are means over polarisations. The film is free-standing and has that mean ε, and the sunlight is AM1.5G. The sphere is far smaller than the wavelength, and a value for a range is a mean over photon energy.", "The lowest plasmon is taken as the first energy at which ε₁ rises through zero with an ε₂ under 2, or under 5 if that zero is sharp. The strongest peak of energy loss can lie far higher. Over 8 eV ε₁ often grazes zero, so the plasmon can be many eV wide, and another zero could have counted. Its energy hasn't been tested against measurement."], "structure": {"cell": {"a": 3.059, "c": 15.348}, "sites": [["Hf", "1a", 0, 0, 0], ["Ta", "2g", 0, 0, 0.2017], ["Ta", "2g", 0, 0, 0.4007], ["Mn", "1d", 0.5, 0.5, 0.5], ["Mn", "2h", 0.5, 0.5, 0.1076], ["Mn", "2h", 0.5, 0.5, 0.3034]], "relaxed_in": "r²SCAN", "starting_structure": "a calculated one from the Alexandria database"}, "values": {"unscreened_plasma_energy_of_free_electrons_eV": 4.24, "least_unscreened_plasma_energy_over_polarisations_eV": 3.71, "polarisation_of_plasmon_and_onset": "across c", "lowest_plasmon_eV": 21.97, "interband_onset_eV": null, "reflectance_percent": {"450 nm": 59, "550 nm": 58, "633 nm": 57, "650 nm": 57}, "permittivity_at_633_nm": {"ε1": 20, "ε2": 34}, "interband_ε2": {"0.5 eV": 17, "0.75 eV": 13, "1 eV": 12, "1.25 eV": 13, "1.5 eV": 20, "2 eV": 34, "3 eV": 29, "5 eV": 15}, "colour_CIELAB": {"L*": 81, "a*": 0, "b*": -2, "C*": 2}, "sunlight_absorbed_by_an_opaque_piece_percent": 44, "daylight_through_a_10_nm_film_percent": 12, "width_of_hyperbolic_range_eV": 0.0, "absorption_of_a_small_sphere_in_water_um2_per_um3": {"400 to 700 nm": 6.9, "700 to 1350 nm": 2.9}, "mean_interband_ε2_from_800_to_2500_nm": 14}, "ground_state": {"method": "r²SCAN", "program": "dft", "energy_above_hull_meV_per_atom": 38, "magnetic_order": "none"}, "notes_on_the_results": {"notes": ["The free electrons' plasma energy is 4.24 eV (4.5 across c and 3.7 along c). The plasmon is given for light polarised across c, where the crystal conducts best. That polarisation's ε₁ first rises through zero at 0.82 eV, but with an ε₂ of 16 that is too damped to count as a plasmon. The lowest zero that is sharp, or has little loss, is the plasmon at 21.97 eV.", "Up to 8 eV, the mean ε₂ of the transitions between bands has local peaks of 35 at 2.5 eV and 18 at 4.7 eV. For light polarised across c, the ε₂ of the transitions between bands is already over 1 at 0.3 eV, the lowest energy that is looked at, so no onset is given. A clear window, in which it stays under 1 just above the plasmon, is looked for only where the plasmon lies under 5 eV.", "Between 0.5 and 5 eV, a small sphere of it in water absorbs with its most prominent peak at 4.28 eV, where its cross-section for each volume is 34 μm² per μm³ and ε is −2.4 + 13i. The sphere's plasmon needs ε₁ near −3.5 and a small ε₂.", "From 4.48 eV to 4.61 eV, ε₁ is negative for one polarisation and positive for another, and that is the widest of several such stretches. But to count as hyperbolic it has to be larger in size than ε₂ in both, and no such range is 0.05 eV wide. Within that stretch it comes nearest at 4.57 eV, where ε is 0.50 + 16i across c and −0.50 + 16i along c."]}, "run_times": {"this_property": ["r²SCAN single point with independent-particle optics (10 atoms, 392 k-points, 173 bands, k·p interpolation between the k-points): 3.6 min on 4 vCPUs (AMD EPYC)."]}}